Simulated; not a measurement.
{"material": "amorphous Ga₂O₃ on monolayer WSe₂", "family": "amorphous insulators on monolayer channels", "design": {"channel": "WSe2", "host": "Ga", "guest": null, "share": 0.5, "nitrogen": 0}, "what": "one periodic stack of amorphous Ga₂O₃ and monolayer WSe₂, with two interfaces", "formula": "Ga58W12H8O91Se24", "method": "A stack is periodic, with one perfect trigonal prismatic sheet of 12 formula units between the two faces of a film of the insulator. The film was melted and quenched alone by the learned potential PET-MAD, with every mass set to 25 u, and four hydrogens on each face, which extra anions balance (two H₂O in an oxide). Restraints kept it within 21 Å, the anions apart, and each hydrogen on an anion near its face. That potential, with D3's dispersion, laid the sheet on the film and set the stack's height. Then r²SCAN+rVV10 relaxed its atoms for up to about eight steps at Γ, and r²SCAN at one other k-point lined up the sheet and the film's middle by the potentials at their atoms. The insulator's edges are medians over 6 cells of the glass alone, which PET-MAD quenched and r²SCAN relaxed. They are from PBE0 with 1/ε∞ of exact exchange, in one snapshot of PET-MAD's zero-point and 300 K vibrations. The sheet is cut from the 2H crystal, as r²SCAN+rVV10 relaxes that. Its edges are the free sheet's in HSE06, each moved as spin–orbit coupling moves r²SCAN's. The code is our DFT code, but for the crystal, the spin–orbit shifts and the glass's ε∞, which are VASP's.", "check_against_measurements": {"summary": "This method failed its check, against 20 barriers for holes by photoemission on MoS₂ and WS₂ of one or more layers. A change of insulator was 1.31 eV off (root mean square), where 0.5 was allowed and predicting no change gives 1.28. The values were 1.0 eV off, and the worst, one each of TiO₂ and ZnO, 2.5 eV. Three changes of channel on silica were 0.95 eV off, against 0.57. Six conduction edges by internal photoemission were from 0.4 eV too low to 1.4 eV too high. These figures are from before hydrogen was tethered to the anions in the melt. The channel's gap, which the barrier for electrons subtracts, is unchecked, as are the density, the permittivity and the bonds.", "properties": {}}, "caveats": ["The barriers rest on the dipoles of the film's faces, which the potential and the assumed amount of hydrogen set, and the standard errors leave that out. The potential feels no long-range field, and nothing keeps a film unpolarised. So a stack's barriers are for the film's middle, between faces whose own can differ by 2 eV. An insulator that is grown on a sheet may meet it quite differently, and its screening of the sheet's gap isn't included.", "A stack has a gap if r²SCAN gives it over 0.3 eV at its one k-point. The others are averaged in, and the mean is unsound if they are the majority.", "By our own rule, a cell is partly crystallised if its cations' strongest Bragg peak is over half a perfect crystal's. Glassy ones have 0.15 to 0.4 of it, and some lie between.", "The hybrid's gaps of these glasses can miss those of real films by about 2 eV either way. Silica's is 9.9 eV against a measured 8.9 (Afanas'ev and Stesmans, 2000).", "The quick quench leaves defects in some films, such as molecules of water, or silicon with under four anions."], "this_stack": {"electron_barrier_ev": -0.473, "hole_barrier_ev": 3.396, "r2scan_gap_at_one_k_point_ev": 1.318}, "mean_of_all_stacks": {"electron_barrier_ev": -0.771, "hole_barrier_ev": 3.694, "percent_with_a_gap": 100.0}, "partly_crystallised": false, "strongest_bragg_peak_of_the_cations": 0.223, "closest_pair_across_without_hydrogen": {"atoms": "Se–O", "angstrom": 2.98}, "hydrogens_on_no_anion": 0, "oxygens_with_two_or_more_hydrogens": 1, "quench_ps": 15.3, "structure_from_learned_potential": {"lattice_angstrom": [[11.424, 0.0, 0.0], [-5.712, 9.894, 0.0], [0.0, 0.0, 25.096]], "sites_fractional": [["W", 0.1918, 0.6642, 0.072], ["Se", 0.8587, 0.3305, 0.0055], ["Se", 0.859, 0.3308, 0.1384], ["W", 0.3599, 0.9982, 0.0714], ["Se", 0.025, 0.6629, 0.0053], ["Se", 0.0249, 0.6644, 0.1377], ["W", 0.1925, 0.1658, 0.0711], ["Se", 0.8583, 0.8299, 0.0054], ["Se", 0.8589, 0.8313, 0.1375], ["W", 0.3602, 0.4974, 0.073], ["Se", 0.0255, 0.1651, 0.0049], ["Se", 0.0261, 0.1641, 0.1376], ["W", 0.5266, 0.8311, 0.072], ["Se", 0.1935, 0.4973, 0.0068], ["Se", 0.1917, 0.4977, 0.1384], ["W", 0.5272, 0.3312, 0.0729], ["Se", 0.1926, 0.9978, 0.005], ["Se", 0.1912, 0.9992, 0.1361], ["W", 0.692, 0.6637, 0.0723], ["Se", 0.3621, 0.3317, 0.007], ["Se", 0.3588, 0.3298, 0.1387], ["W", 0.859, 0.9979, 0.0714], ["Se", 0.5262, 0.6633, 0.0064], ["Se", 0.526, 0.6648, 0.1391], ["W", 0.6925, 0.1642, 0.0722], ["Se", 0.3591, 0.8304, 0.0056], ["Se", 0.3591, 0.8308, 0.1376], ["W", 0.8582, 0.4967, 0.0719], ["Se", 0.527, 0.1653, 0.0057], ["Se", 0.5254, 0.1632, 0.1388], ["W", 0.0247, 0.8303, 0.0712], ["Se", 0.6922, 0.4975, 0.006], ["Se", 0.6934, 0.4982, 0.1391], ["W", 0.0248, 0.3302, 0.0721], ["Se", 0.6921, 0.9979, 0.0055], ["Se", 0.6931, 0.9977, 0.1383], ["O", 0.7658, 0.109, 0.6404], ["Ga", 0.2323, 0.8591, 0.3046], ["Ga", 0.2758, 0.5193, 0.8568], ["O", 0.3319, 0.2282, 0.3218], ["Ga", 0.6406, 0.7345, 0.3305], ["Ga", 0.2135, 0.1041, 0.8245], ["O", 0.3642, 0.6496, 0.4118], ["O", 0.1081, 0.4865, 0.8812], ["O", 0.9641, 0.3603, 0.7969], ["Ga", 0.3357, 0.2018, 0.4961], ["Ga", 0.5213, 0.9524, 0.3319], ["Ga", 0.1598, 0.1592, 0.6024], ["Ga", 0.8057, 0.2033, 0.8123], ["O", 0.6599, 0.3874, 0.785], ["Ga", 0.3201, 0.4934, 0.6304], ["Ga", 0.8463, 0.9414, 0.4186], ["O", 0.4031, 0.2257, 0.8365], ["O", 0.1836, 0.8541, 0.2345], ["Ga", 0.3873, 0.6566, 0.7538], ["O", 0.1406, 0.9468, 0.3351], ["Ga", 0.816, 0.1673, 0.4924], ["O", 0.5932, 0.4996, 0.3839], ["Ga", 0.0819, 0.2805, 0.2793], ["Ga", 0.6135, 0.7248, 0.8529], ["O", 0.5588, 0.3851, 0.2791], ["O", 0.7957, 0.6318, 0.7586], ["Ga", 0.3375, 0.6281, 0.3368], ["Ga", 0.1873, 0.1139, 0.3706], ["O", 0.2137, 0.8065, 0.6185], ["O", 0.9037, 0.8634, 0.8006], ["O", 0.3568, 0.7978, 0.7223], ["O", 0.2328, 0.5378, 0.5095], ["O", 0.3332, 0.829, 0.521], ["O", 0.0692, 0.7986, 0.7236], ["O", 0.4685, 0.4993, 0.604], ["O", 0.214, 0.9421, 0.8073], ["O", 0.3549, 0.7916, 0.3186], ["Ga", 0.0142, 0.2392, 0.3988], ["O", 0.9778, 0.0961, 0.6107], ["O", 0.8559, 0.9464, 0.7113], ["O", 0.6626, 0.2231, 0.5663], ["Ga", 0.9628, 0.2592, 0.6174], ["Ga", 0.6104, 0.1118, 0.6959], ["Ga", 0.3595, 0.8087, 0.6483], ["O", 0.8582, 0.106, 0.432], ["O", 0.035, 0.7865, 0.5234], ["O", 0.2706, 0.2494, 0.6597], ["O", 0.3323, 0.0423, 0.5093], ["Ga", 0.3565, 0.93, 0.4585], ["O", 0.1635, 0.9993, 0.5979], ["Ga", 0.7119, 0.8306, 0.5334], ["O", 0.953, 0.2681, 0.5395], ["Ga", 0.9069, 0.9758, 0.8561], ["Ga", 0.365, 0.6909, 0.5383], ["Ga", 0.7413, 0.3634, 0.6203], ["Ga", 0.9304, 0.3549, 0.7183], ["O", 0.4657, 0.5876, 0.3112], ["Ga", 0.1879, 0.5244, 0.4335], ["O", 0.1723, 0.4896, 0.3512], ["O", 0.1876, 0.8635, 0.4318], ["O", 0.8806, 0.0915, 0.8096], ["Ga", 0.7001, 0.5053, 0.3282], ["O", 0.326, 0.403, 0.8969], ["Ga", 0.1415, 0.3513, 0.5244], ["Ga", 0.6244, 0.6486, 0.6206], ["O", 0.8499, 0.8755, 0.4857], ["Ga", 0.7478, 0.2673, 0.3775], ["O", 0.9294, 0.7536, 0.4025], ["O", 0.1328, 0.3434, 0.4491], ["Ga", 0.8178, 0.9778, 0.6437], ["Ga", 0.0574, 0.5454, 0.806], ["O", 0.0193, 0.4105, 0.2648], ["Ga", 0.7966, 0.0344, 0.3033], ["O", 0.8002, 0.4795, 0.5568], ["Ga", 0.2836, 0.3457, 0.732], ["Ga", 0.9469, 0.8339, 0.3304], ["O", 0.7524, 0.4912, 0.6696], ["O", 0.759, 0.2032, 0.7391], ["O", 0.0033, 0.54, 0.7303], ["Ga", 0.776, 0.5346, 0.8299], ["O", 0.8157, 0.4413, 0.3396], ["O", 0.7457, 0.8657, 0.8877], ["O", 0.9751, 0.8922, 0.252], ["Ga", 0.3966, 0.4005, 0.2897], ["O", 0.7342, 0.6828, 0.5609], ["O", 0.0995, 0.2069, 0.3451], ["Ga", 0.4503, 0.4072, 0.842], ["O", 0.5322, 0.7445, 0.5066], ["Ga", 0.4003, 0.2038, 0.6791], ["Ga", 0.0058, 0.486, 0.3334], ["O", 0.6666, 0.1816, 0.8528], ["Ga", 0.636, 0.0549, 0.5859], ["O", 0.4517, 0.3474, 0.729], ["Ga", 0.1258, 0.8845, 0.6562], ["O", 0.3682, 0.6753, 0.6114], ["Ga", 0.9784, 0.1157, 0.7468], ["O", 0.6267, 0.8748, 0.2963], ["O", 0.2514, 0.3726, 0.2506], ["Ga", 0.9212, 0.6264, 0.6977], ["O", 0.5719, 0.2358, 0.6624], ["O", 0.3111, 0.5117, 0.7039], ["O", 0.4415, 0.6727, 0.8841], ["O", 0.6773, 0.8382, 0.609], ["O", 0.9244, 0.3088, 0.363], ["O", 0.6174, 0.5613, 0.8508], ["O", 0.3235, 0.2175, 0.4239], ["O", 0.6603, 0.8037, 0.4006], ["Ga", 0.0618, 0.7039, 0.3997], ["O", 0.6942, 0.1043, 0.3364], ["O", 0.0428, 0.5502, 0.4258], ["O", 0.871, 0.9451, 0.3446], ["O", 0.5281, 0.3284, 0.4882], ["O", 0.7506, 0.2696, 0.4575], ["O", 0.9009, 0.3723, 0.6438], ["O", 0.0553, 0.0297, 0.4273], ["O", 0.3499, 0.4594, 0.799], ["O", 0.4925, 0.9361, 0.417], ["O", 0.1558, 0.3703, 0.6018], ["O", 0.2876, 0.0205, 0.6937], ["O", 0.9303, 0.124, 0.2558], ["Ga", 0.6352, 0.4802, 0.7232], ["O", 0.697, 0.0063, 0.5273], ["Ga", 0.3166, 0.9318, 0.7498], ["O", 0.9512, 0.7318, 0.635], ["O", 0.579, 0.7469, 0.7805], ["O", 0.162, 0.1764, 0.7664], ["Ga", 0.018, 0.8721, 0.4619], ["Ga", 0.5188, 0.791, 0.4372], ["Ga", 0.5566, 0.2114, 0.809], ["Ga", 0.8861, 0.6685, 0.5663], ["Ga", 0.5068, 0.3381, 0.4137], ["O", 0.5674, 0.2359, 0.376], ["Ga", 0.4776, 0.2057, 0.3105], ["Ga", 0.0292, 0.8081, 0.7941], ["O", 0.0188, 0.257, 0.7011], ["O", 0.075, 0.6832, 0.3264], ["O", 0.4227, 0.0283, 0.2989], ["O", 0.98, 0.6488, 0.8295], ["Ga", 0.214, 0.89, 0.5531], ["O", 0.2499, 0.6233, 0.8032], ["O", 0.0859, 0.0635, 0.8753], ["O", 0.5108, 0.977, 0.6408], ["O", 0.637, 0.6457, 0.6938], ["Ga", 0.7488, 0.7745, 0.7463], ["O", 0.4938, 0.0725, 0.7585], ["O", 0.2241, 0.2383, 0.5357], ["O", 0.7821, 0.4534, 0.8913], ["Ga", 0.6879, 0.3401, 0.5094], ["O", 0.7682, 0.6864, 0.3094], ["H", 0.0616, 0.8971, 0.241], ["H", 0.9829, 0.982, 0.2503], ["H", 0.264, 0.9216, 0.2168], ["H", 0.0865, 0.4783, 0.2415], ["H", 0.2528, 0.3131, 0.9052], ["H", 0.7422, 0.3566, 0.8857], ["H", 0.1039, 0.5219, 0.9156], ["H", 0.4329, 0.7511, 0.8912]]}, "structure_after_r2scan": {"lattice_angstrom": [[11.424, 0.0, 0.0], [-5.712, 9.894, 0.0], [0.0, 0.0, 25.096]], "sites_fractional": [["W", 0.2521, 0.7137, 0.0653], ["Se", 0.9192, 0.3793, 0.9989], ["Se", 0.9185, 0.3805, 0.1315], ["W", 0.4203, 0.0477, 0.065], ["Se", 0.0863, 0.7134, 0.9977], ["Se", 0.0841, 0.7121, 0.1309], ["W", 0.2537, 0.215, 0.0655], ["Se", 0.919, 0.8798, 0.9984], ["Se", 0.9207, 0.8818, 0.1309], ["W", 0.4202, 0.547, 0.067], ["Se", 0.0867, 0.2146, 0.999], ["Se", 0.0856, 0.2131, 0.1321], ["W", 0.5868, 0.8807, 0.0655], ["Se", 0.2545, 0.547, 0.0002], ["Se", 0.252, 0.5476, 0.1328], ["W", 0.5882, 0.381, 0.0663], ["Se", 0.2538, 0.0485, 0.9984], ["Se", 0.2529, 0.0474, 0.131], ["W", 0.7532, 0.7139, 0.0657], ["Se", 0.4233, 0.3821, 0.0004], ["Se", 0.4204, 0.3798, 0.1331], ["W", 0.9192, 0.0474, 0.0648], ["Se", 0.5858, 0.7124, 1.0], ["Se", 0.5876, 0.7151, 0.1329], ["W", 0.7522, 0.2124, 0.0652], ["Se", 0.4198, 0.88, 0.9987], ["Se", 0.4192, 0.8805, 0.1318], ["W", 0.919, 0.5472, 0.0644], ["Se", 0.5868, 0.215, 0.9987], ["Se", 0.5865, 0.2127, 0.1323], ["W", 0.0865, 0.8801, 0.0645], ["Se", 0.7521, 0.5479, 0.9988], ["Se", 0.7549, 0.5482, 0.1325], ["W", 0.0863, 0.3803, 0.0658], ["Se", 0.7522, 0.0464, 0.9982], ["Se", 0.7534, 0.0469, 0.1321], ["O", 0.7554, 0.0999, 0.6403], ["Ga", 0.2226, 0.8541, 0.3054], ["Ga", 0.2524, 0.5023, 0.8577], ["O", 0.3221, 0.2216, 0.324], ["Ga", 0.6271, 0.7241, 0.3331], ["Ga", 0.1988, 0.0918, 0.826], ["O", 0.3536, 0.641, 0.4144], ["O", 0.0998, 0.5024, 0.8836], ["O", 0.9456, 0.3466, 0.8006], ["Ga", 0.3234, 0.1929, 0.4976], ["Ga", 0.5107, 0.9458, 0.3333], ["Ga", 0.1467, 0.1473, 0.6036], ["Ga", 0.7868, 0.1877, 0.8141], ["O", 0.6457, 0.3735, 0.7854], ["Ga", 0.3066, 0.4827, 0.6317], ["Ga", 0.8372, 0.9345, 0.42], ["O", 0.387, 0.2133, 0.8383], ["O", 0.1759, 0.8531, 0.2354], ["Ga", 0.3713, 0.6416, 0.7561], ["O", 0.1301, 0.9396, 0.3365], ["Ga", 0.8046, 0.1587, 0.4933], ["O", 0.5847, 0.4928, 0.3861], ["Ga", 0.071, 0.2649, 0.2782], ["Ga", 0.5972, 0.7085, 0.855], ["O", 0.5477, 0.3786, 0.2807], ["O", 0.7758, 0.6189, 0.7604], ["Ga", 0.3249, 0.6213, 0.3395], ["Ga", 0.1762, 0.1064, 0.3718], ["O", 0.2028, 0.7973, 0.6203], ["O", 0.8904, 0.8548, 0.8005], ["O", 0.3431, 0.7861, 0.7246], ["O", 0.2235, 0.5287, 0.5122], ["O", 0.3227, 0.8205, 0.5228], ["O", 0.0499, 0.7855, 0.7244], ["O", 0.4544, 0.4896, 0.6041], ["O", 0.198, 0.9298, 0.808], ["O", 0.3423, 0.7852, 0.3221], ["Ga", 0.0038, 0.2338, 0.3997], ["O", 0.9663, 0.0863, 0.6129], ["O", 0.8391, 0.9356, 0.7126], ["O", 0.6484, 0.2124, 0.5679], ["Ga", 0.9499, 0.2494, 0.6191], ["Ga", 0.5946, 0.0998, 0.6978], ["Ga", 0.3472, 0.7983, 0.6506], ["O", 0.8484, 0.0988, 0.4331], ["O", 0.0231, 0.7774, 0.5247], ["O", 0.2573, 0.2373, 0.6606], ["O", 0.3184, 0.0327, 0.5109], ["Ga", 0.3444, 0.9209, 0.46], ["O", 0.1501, 0.9874, 0.5995], ["Ga", 0.7009, 0.82, 0.534], ["O", 0.9403, 0.2579, 0.5412], ["Ga", 0.8917, 0.9621, 0.8576], ["Ga", 0.3549, 0.6824, 0.5404], ["Ga", 0.7283, 0.3526, 0.622], ["Ga", 0.9152, 0.3425, 0.7211], ["O", 0.4515, 0.5778, 0.3143], ["Ga", 0.175, 0.5185, 0.4363], ["O", 0.1577, 0.4878, 0.3546], ["O", 0.1763, 0.855, 0.4328], ["O", 0.8649, 0.0786, 0.8116], ["Ga", 0.689, 0.4979, 0.3294], ["O", 0.2894, 0.3755, 0.8959], ["Ga", 0.1291, 0.3423, 0.526], ["Ga", 0.611, 0.6379, 0.621], ["O", 0.8404, 0.868, 0.4872], ["Ga", 0.7367, 0.2598, 0.3785], ["O", 0.9191, 0.7449, 0.4034], ["O", 0.1205, 0.3365, 0.4508], ["Ga", 0.8052, 0.9679, 0.6446], ["Ga", 0.038, 0.5328, 0.8098], ["O", 0.0091, 0.3967, 0.265], ["Ga", 0.7852, 0.0245, 0.3047], ["O", 0.7871, 0.4685, 0.5585], ["Ga", 0.2693, 0.3336, 0.7337], ["Ga", 0.9358, 0.8253, 0.3314], ["O", 0.7357, 0.479, 0.6711], ["O", 0.7441, 0.1878, 0.7403], ["O", 0.9824, 0.5258, 0.7335], ["Ga", 0.759, 0.5199, 0.8311], ["O", 0.8046, 0.4336, 0.3396], ["O", 0.7323, 0.8481, 0.8891], ["O", 0.9605, 0.8737, 0.2535], ["Ga", 0.3855, 0.3926, 0.2908], ["O", 0.7216, 0.6714, 0.5617], ["O", 0.089, 0.2005, 0.3463], ["Ga", 0.4288, 0.3925, 0.8462], ["O", 0.5213, 0.7355, 0.5084], ["Ga", 0.3853, 0.1905, 0.6809], ["Ga", 0.9925, 0.4763, 0.3305], ["O", 0.6467, 0.1655, 0.854], ["Ga", 0.6237, 0.0446, 0.5869], ["O", 0.4367, 0.3345, 0.7301], ["Ga", 0.1112, 0.8714, 0.6576], ["O", 0.3567, 0.6658, 0.6136], ["Ga", 0.9632, 0.1032, 0.7488], ["O", 0.6138, 0.8655, 0.2994], ["O", 0.2409, 0.3609, 0.251], ["Ga", 0.9044, 0.6133, 0.699], ["O", 0.5571, 0.2232, 0.6637], ["O", 0.298, 0.4993, 0.7051], ["O", 0.4225, 0.6519, 0.8822], ["O", 0.6662, 0.8284, 0.6094], ["O", 0.9142, 0.3054, 0.3656], ["O", 0.5996, 0.5428, 0.8538], ["O", 0.3118, 0.2094, 0.4256], ["O", 0.6497, 0.7955, 0.403], ["Ga", 0.0504, 0.6929, 0.4007], ["O", 0.6847, 0.0973, 0.3376], ["O", 0.034, 0.5498, 0.4352], ["O", 0.8609, 0.9371, 0.3462], ["O", 0.5158, 0.3187, 0.49], ["O", 0.7392, 0.2614, 0.4589], ["O", 0.8873, 0.3616, 0.6462], ["O", 0.045, 0.0215, 0.4287], ["O", 0.3364, 0.4478, 0.8003], ["O", 0.4813, 0.9285, 0.4189], ["O", 0.1418, 0.3602, 0.6036], ["O", 0.2722, 0.0069, 0.6955], ["O", 0.9184, 0.1096, 0.2563], ["Ga", 0.619, 0.4685, 0.7248], ["O", 0.6851, 0.9977, 0.528], ["Ga", 0.3025, 0.9195, 0.7517], ["O", 0.9382, 0.7171, 0.6355], ["O", 0.5635, 0.7311, 0.7823], ["O", 0.1474, 0.1635, 0.7674], ["Ga", 0.0088, 0.8632, 0.4624], ["Ga", 0.5081, 0.7839, 0.4392], ["Ga", 0.5394, 0.1998, 0.8107], ["Ga", 0.8739, 0.6574, 0.5667], ["Ga", 0.4949, 0.3306, 0.4154], ["O", 0.557, 0.2295, 0.3776], ["Ga", 0.4676, 0.1995, 0.3119], ["Ga", 0.0137, 0.7972, 0.7953], ["O", 0.0056, 0.2469, 0.704], ["O", 0.0623, 0.6739, 0.3272], ["O", 0.4135, 0.0226, 0.3007], ["O", 0.9609, 0.6381, 0.8303], ["Ga", 0.2019, 0.8793, 0.5546], ["O", 0.2292, 0.6036, 0.8025], ["O", 0.0709, 0.0527, 0.8762], ["O", 0.5007, 0.9649, 0.6429], ["O", 0.6226, 0.6353, 0.6941], ["Ga", 0.7329, 0.7631, 0.7475], ["O", 0.4779, 0.0621, 0.7597], ["O", 0.2105, 0.2278, 0.5372], ["O", 0.7787, 0.4355, 0.8891], ["Ga", 0.6753, 0.3299, 0.511], ["O", 0.7552, 0.6782, 0.3118], ["H", 0.0479, 0.8809, 0.2413], ["H", 0.9646, 0.9615, 0.2493], ["H", 0.2525, 0.9256, 0.2174], ["H", 0.07, 0.4609, 0.2391], ["H", 0.2163, 0.2858, 0.9055], ["H", 0.7241, 0.3375, 0.8862], ["H", 0.0315, 0.4361, 0.9069], ["H", 0.4188, 0.6991, 0.9136]]}, "definitions": "The barrier for holes is the channel's valence edge less the insulator's, and that for electrons is the insulator's conduction edge less the channel's. By our own rule, the glass's valence edge passes over one filled level for every 20 anions, which in oxides usually puts it 0.2 to 0.7 eV under the highest, and with nitrogen can put it further. Its conduction edge passes over up to as many empty levels that are spread over fewer than ten atoms.", "run_times": ["r²SCAN and HSE06 on the channel in our DFT code, 2 runs (3 to 12 atoms): 24 to 45 s each on 16 vCPUs (AMD EPYC, Intel Xeon).", "melt, quench and vibrations of the glass with PET-MAD, 6 runs (125 atoms): 2,142 to 2,286 s each on 4 vCPUs (AMD EPYC).", "r²SCAN relaxation of the glass in our DFT code, 6 runs (125 atoms): 135 to 645 s each on 16 vCPUs (AMD EPYC, Intel Xeon).", "levels of the glass in our DFT code, once with HSE06 and twice with dielectric-dependent PBE0, 6 runs (125 atoms): 434 to 827 s each on 16 vCPUs (AMD EPYC).", "melt and quench of the film with PET-MAD, 16 runs (157 atoms): 2,646 to 3,785 s each on 4 vCPUs (AMD EPYC).", "relaxation of the sheet on the film with PET-MAD and D3, 16 runs (193 atoms): 417 to 870 s each on 4 vCPUs (AMD EPYC).", "r²SCAN+rVV10 relaxation of the stack in our DFT code, 15 runs (193 atoms): 83 to 254 s each on 16 vCPUs (AMD EPYC, Intel Xeon).", "r²SCAN+rVV10 relaxation of the stack in our DFT code, with no result as it stopped with an error, 2 runs: 199 to 214 s each on 16 vCPUs (AMD EPYC)."]}